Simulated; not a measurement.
{"formula": "VRh2Pt", "space_group": "Amm2", "property": "relaxed structure and formation energy", "method": {"name": "r²SCAN", "program": "dft", "known_error": "On alloys and other crystals with few anions or none in our tests, it missed measured formation enthalpies by 0.05 eV per atom and volumes by 1.5% on average. Its competing phases and elements may have used any of our builds. Put on one zero, their energies agreed within 0.13 meV per atom in nine of ten, but about one magnetic run in fifty ended in another state."}, "notes": ["A learned potential took the relaxation's first steps, and DFT finished it. No distortion of lower symmetry was looked for, except any that an order of spins or orbitals brings, so the crystal may be unstable against one.", "The values with spin–orbit coupling rest on a further run, with no atom moved. All the others leave it out.", "The hull is built from a list of measured and predicted phases of these elements, in the same method. Most of those were relaxed by a learned potential and then loosely by DFT, which in a few left the potential's cell as it was.", "In our tests the cohesive energies of 22 transition metals missed by 0.4 eV per atom on average, and a compound carries its elements' errors in proportion.", "The states at the Fermi level are averaged over about 0.1 eV.", "A label such as V1 counts that element's sites, in the structure's order.", "The formation energy is relative to bcc V, fcc Rh and fcc Pt."], "values": {"formation_energy_eV_per_atom": -0.464, "energy_above_hull_meV_per_atom": 3, "cohesive_energy_eV_per_atom": 5.77, "band_gap_eV": 0.0, "states_at_fermi_level_per_eV_per_atom": 0.76, "unenhanced_sommerfeld_coefficient_mJ_per_K2_per_mol_of_atoms": 1.78, "density_g_per_cm3": 13.6, "volume_Å3_per_atom": 13.8, "magnetic_order": "none", "formation_energy_with_spin_orbit_eV_per_atom": -0.462, "band_gap_with_spin_orbit_eV": 0.0, "states_at_fermi_level_with_spin_orbit_per_eV_per_atom": 0.75, "dimensions_of_bonding": 3, "is_polar": true, "nearest_neighbours_Å": {"V–Rh": 2.63, "V–Pt": 2.68}, "neighbours": {"V1": "8 Rh at 2.63 to 2.79 Å and 4 Pt at 2.68 Å [anticuboctahedron]", "V2": "8 Rh (2 at 2.64, 4 at 2.66 and 2 at 2.71 Å) and 4 Pt (2 at 2.72 and 2 at 2.73 Å) [anticuboctahedron]", "Rh1": "4 V (2 at 2.64 and 2 at 2.71 Å), 4 Rh (2 at 2.68 and 2 at 2.77 Å) and 4 Pt at 2.68 Å [anticuboctahedron]", "Rh2": "4 V (2 at 2.63 and 2 at 2.71 Å), 4 Rh at 2.66 Å and 4 Pt (2 at 2.72 and 2 at 2.73 Å) [anticuboctahedron]", "Rh3": "4 V (3 at 2.66 and 1 at 2.79 Å), 6 Rh at 2.66 to 2.77 Å and 2 Pt at 2.68 Å [anticuboctahedron]", "Pt": "4 V (2 at 2.68, 1 at 2.72 and 1 at 2.73 Å), 6 Rh (4 at 2.68, 1 at 2.72 and 1 at 2.73 Å) and 2 Pt at 2.68 and 2.74 Å [anticuboctahedron]"}, "shortest_distances_of_other_pairs_Å": {"V–V": 3.78}, "lowest_mixture_of_other_formulas": [{"formula": "V2Rh5Pt", "space_group": "Amm2", "share_of_atoms": 0.8, "formation_energy_eV_per_atom": -0.453, "structure_is_from": "OQMD"}, {"formula": "VPt3", "space_group": "Pm-3m", "share_of_atoms": 0.2, "formation_energy_eV_per_atom": -0.524, "structure_is_from": "the Materials Project"}], "energy_above_that_mixture_meV_per_atom": 3}, "structure": {"cell": {"a": 4.309, "b": 5.424, "c": 9.446}, "sites": [["V", "2a", 0, 0, 0], ["V", "2b", 0.5, 0, 0.3408], ["Rh", "2a", 0, 0, 0.5033], ["Rh", "2b", 0.5, 0, 0.8397], ["Rh", "4d", 0, 0.2493, 0.2585], ["Pt", "4e", 0.5, 0.2475, 0.0895]], "relaxed_in": "r²SCAN", "before_relaxation": {"source": "a calculated one from the Open Quantum Materials Database", "space_group": "Amm2", "cell": {"a": 4.329, "b": 5.45, "c": 9.467}, "sites": [["V", "2a", 0, 0, 0], ["V", "2b", 0.5, 0, 0.3384], ["Rh", "2a", 0, 0, 0.5007], ["Rh", "2b", 0.5, 0, 0.8386], ["Rh", "4d", 0, 0.2492, 0.2571], ["Pt", "4e", 0.5, 0.2475, 0.0879]]}}, "notes_on_the_results": {"notes": ["Another structure of this formula, one from OQMD in space group Ama2, lies 3 meV per atom below the crystal, which counts as a tie, and has nearly the same volume.", "No lower state came from starting with parallel or opposed spins."]}, "run_times": {"relaxation_and_ground_state": ["The learned potential PET-OMat, first guess at the structure, which DFT may not use (8 atoms): 10 s on 4 vCPUs (Intel Xeon).", "r²SCAN single point, 9 runs (8 atoms): from 19 s (420 k-points, light settings) to 97 s (420 k-points, spin-polarised, light settings) on 4 vCPUs (Intel Xeon), summing to 7.7 min.", "r²SCAN single point, 3 runs (spin-polarised, light settings): from 9 s (8 atoms, 420 k-points) to 37 s (16 atoms, 210 k-points) on 16 vCPUs, summing to 56 s.", "r²SCAN relaxation, 2 runs (8 atoms): 6 s (320 k-points, 5 steps) and 10 s (864 k-points, 3 steps) on 16 vCPUs (AMD EPYC).", "r²SCAN single point with band energies (8 atoms, 420 k-points, bands at 317 k-points): 21 s on 16 vCPUs (Intel Xeon).", "r²SCAN single point with density of states (8 atoms, 189 k-points, 1,512-point k-mesh for the density of states): 51 s on 4 vCPUs (Intel Xeon).", "r²SCAN+SOC single point with density of states (8 atoms, 189 k-points, 1,512-point k-mesh for the density of states): 21 s on 16 vCPUs (AMD EPYC).", "Together these used 65 vCPU-minutes."]}}